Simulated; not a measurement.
{"formula": "Rb2KNaI4", "space_group": "P2/m", "property": "electric field gradients and quadrupole couplings", "method": {"name": "r²SCAN+rVV10", "program": "dft", "known_error": "In our tests on 74 crystals, 83 quadrupole couplings of various elements lay typically 10% from the measured ones, and within 25% four times in five, though small ones can be far off."}, "notes": ["The gradients are for atoms at rest. Vzz is the tensor's principal value of largest size. A coupling is the size of eQVzz/h, for the isotope's tabulated quadrupole moment Q (Stone, IAEA, INDC(NDS)-0833, 2021). A site's number counts its element's sites in the structure's order.", "Spin–orbit coupling is left out, which can move the gradients at and beside I. In our tests it moved some heavy elements' by next to nothing, and Bi's in Bi₂Se₃ by over half.", "The remaining notes are on the crystal's structure and ground state.", "The gap of a halide in r²SCAN+rVV10 is typically 25 to 35% too narrow, by our tests.", "With spin–orbit coupling a gap in r²SCAN+rVV10 is usually too narrow, so it needn't be nearer the real one than the gap without."], "values": {"sites": {"Rb1": {"Vzz_1e21_V_per_m2": -1.08, "asymmetry": 0.44, "isotope": "87Rb", "quadrupole_coupling_size_MHz": 3.48, "highest_NQR_line_MHz": 1.79}, "Rb2": {"Vzz_1e21_V_per_m2": -1.54, "asymmetry": 0.46, "isotope": "87Rb", "quadrupole_coupling_size_MHz": 4.97, "highest_NQR_line_MHz": 2.58}, "K": {"Vzz_1e21_V_per_m2": 0.48, "asymmetry": 0.68, "isotope": "39K", "quadrupole_coupling_size_MHz": 0.695, "highest_NQR_line_MHz": 0.373}, "Na": {"Vzz_1e21_V_per_m2": 0.113, "asymmetry": 0.14, "isotope": "23Na", "quadrupole_coupling_size_MHz": 0.284, "highest_NQR_line_MHz": 0.142}, "I1": {"Vzz_1e21_V_per_m2": 4.51, "asymmetry": 0.14, "Vzz_axis": "along its bonds to Na and Rb", "isotope": "127I", "quadrupole_coupling_size_MHz": 75.0, "highest_NQR_line_MHz": 22.4}, "I2": {"Vzz_1e21_V_per_m2": -4.47, "asymmetry": 0.25, "Vzz_axis": "along its bonds to K and Rb", "isotope": "127I", "quadrupole_coupling_size_MHz": 74.3, "highest_NQR_line_MHz": 22.0}}}, "structure": {"cell": {"a": 8.557, "b": 4.93, "c": 8.643, "beta": 109.13}, "sites": [["Rb", "1a", 0, 0, 0], ["Rb", "1e", 0.5, 0.5, 0], ["K", "1f", 0, 0.5, 0.5], ["Na", "1g", 0.5, 0, 0.5], ["I", "2m", 0.2551, 0, 0.729], ["I", "2n", 0.2697, 0.5, 0.2772]], "relaxed_in": "r²SCAN+rVV10", "starting_structure": "a calculated one from the Alexandria database"}, "ground_state": {"method": "r²SCAN+rVV10", "program": "dft", "energy_above_hull_meV_per_atom": 17, "magnetic_order": "none"}, "notes_on_the_results": {"notes": ["By Löwdin's projections, I1's p orbital along the axis of Vzz holds 1.91 electrons, and the two across it 1.92 each on average; I2's p orbital along the axis of Vzz holds 1.92 electrons, and the two across it 1.91 each on average. These counts move charge from anions to cations, so they compare only between sites with like neighbours, and to about 0.03 electron. In our tests an imbalance of under 0.2 electron followed the gradient poorly."]}, "run_times": {"this_property": ["r²SCAN+rVV10 single point with electric field gradients (8 atoms, 120 k-points): 39 s on 4 vCPUs (Intel Xeon).", "r²SCAN+rVV10 single point (8 atoms, 120 k-points): 44 s on 4 vCPUs (Intel Xeon).", "Together these used 5.5 vCPU-minutes."]}}